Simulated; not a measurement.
{"step": "H2* → 2 H*", "covered_by": "F*, 8 in the cell, or 7.8 a nm²", "face": "Ir(111)", "about": "Part of a network of reactions for the thermal atomic layer deposition of Ir on itself. The slab was cut from the crystal at rev-vdW-DF2's lattice (a = 3.859 Å), and is 11.1 Å thick, with its lowest 67% of atoms held. In rev-vdW-DF2's tests of this slab with Cl, CO and an adatom, a finer k-mesh than the energies' moved an energy of adsorption by up to 0.02 eV (1.0%), a wider cell (where the site was the same) by 0.05 eV (2.3%), and more held layers by 0.06 eV (2.9%), where the percentages are of those energies' mean size.", "method": "Plane-wave PAW DFT in our DFT code. rev-vdW-DF2 made the structures and vibrations, from starts that learned potentials proposed, and r²SCAN+rVV10, optB88-vdW and RPBE are single points on those structures. optB88-vdW is close kin to rev-vdW-DF2, so their agreement shows little. RPBE has no dispersion, so it binds large fragments too weakly, to the slab and to each other. A star marks what is adsorbed. Energies are electronic, with no zero-point energy unless they say so. PET-MAD ran with D3 dispersion. The slab is Ir96, with its lowest 64 atoms held, in a cell of 1.03 nm² by 27.5 Å, with a dipole correction. Its k-mesh is 2×2 shifted for structures and 3×3 shifted for energies, which are extrapolated from a Gaussian smearing of 0.2 eV. Each energy had a search for lower electronic states. rev-vdW-DF2's also tested for a magnet, and the other methods have spin only where it found one. In a bond or a structure the slab's atoms are marked (s) and the layer's (l), and z is from the slab's highest atom under the layer alone. Atoms count as bonded within 1.22 times the sum of their covalent radii plus 0.1 Å, and hollows of different stacking aren't told apart. Wavenumbers are with the slab held still, so by the reduced mass the stretch of a bond to one of its atoms is too low, by up to about half where that atom is much the lighter. The layer is held still too, so the stretch of a heavy atom's bond to one of its light atoms can be several times too low. The layer's copies are spectators, and whatever the equation names is added to them. Every structure has that same count, which stay whole on the slab but are arranged anew, and its energy is taken against the layer alone, as its own search arranged it, which needn't be the lowest way. What is added can squeeze the spectators into the rest of a small cell, which can cost more than on a wide face at this coverage. Only a metal atom that is added, bare or in a complex, may bond to spectators, and not if one of its ligands is their like. Any other bond to one counts as another species, and so as another step. Whether such a layer would form, or last at a process's temperature, isn't tested here. Each reactant and product is at its lowest found, in a cell of its own with the whole layer. But H2* was sought by landing the free molecule, so a lower form may lie behind a barrier. A path may pass through such a form, and the values still count from the given one.", "the_layer_alone_in_rev-vdW-DF2": {"copies_by_their_bonds": {"F to 1 Ir": 8}}, "search": "The learned potential PET-MAD began 18 scans and 40 guesses with the bonds half made, tried tops in 64 further arrangements of the spectators, and refined the lowest. DFT tried 3 of its lowest paths, and a lower one may exist. Moves between sites, of the spectators too, are taken to be faster than the step.", "known_errors": ["Against 15 barriers of small molecules on Ru, Rh, Ir and NiAl, derived from measurements (three are those of functionals that match molecular beams, one of them RPBE), the mean absolute error was 0.41 eV (46% of the mean size) in rev-vdW-DF2, 0.50 (55%) in r²SCAN+rVV10, 0.35 (39%) in optB88-vdW and 0.16 (18%) in RPBE. On average rev-vdW-DF2 put the 7 from the gas 0.56 eV (77%) too low, the 5 splittings on the surface 0.29 eV (31%) too low and the 3 recombinations 0.28 eV (22%) too high. In rev-vdW-DF2, 29 differences between them of over 0.2 eV (0.87 on average) were 58% off, and 86% had the right sign. So rev-vdW-DF2 missed our pass mark (0.2 eV and 25%, with differences under 50% off and 85% right in sign). RPBE met it. Trends between faces are barely tested. No measured case had a halogen, a precursor or a large ligand, or was on Mo or a silicide.", "That check is of clean faces. Among spectators only two values were checked, water's binding among O on Ru and CO's barrier to burning among O on Rh (with 0.44 of a layer, against the measured 0.5), and the mean absolute error was 0.18 eV (20% of the mean size) in rev-vdW-DF2, 0.33 (37%) in r²SCAN+rVV10, 0.18 (21%) in optB88-vdW and 0.27 (30%) in RPBE. These are too few for a pass.", "A lower arrangement may exist. A fragment that is no step's reactant has seldom had such a start.", "Of 161 random states and tops on covered faces, a search twice as long from another seed found one lower by over 0.1 eV for 29 (18%), by 1.12 eV at most, and only a higher one for 25. It found one for 1 of the 2 that had none.", "In 14 random cases with no spin in the narrower cells, VASP's r²SCAN+rVV10 gave the saddles' heights over their two ends within 0.008 eV of this program's on average (1.0% of their mean size), and 0.04 eV at worst."], "outcome": "The top is a saddle that was converged on DFT's forces, with a negative curvature along its mode. DFT relaxations from its two sides gave the structures before and after it. Those could stop at 0.05 eV/Å, so either may be a shelf and no true minimum.", "top_above_the_reactants_eV": {"covered": {"rev-vdW-DF2": 0.06, "r²SCAN+rVV10": 0.06, "optB88-vdW": 0.08, "RPBE": 0.09, "range": "0.03 eV, of values near zero (0.02 eV without RPBE)"}, "clean": {"rev-vdW-DF2": 0.06, "r²SCAN+rVV10": 0.0, "optB88-vdW": 0.07, "RPBE": 0.16}}, "top_above_the_free_molecule_eV": {"covered": {"rev-vdW-DF2": -0.66, "r²SCAN+rVV10": -0.9, "optB88-vdW": -0.57, "RPBE": -0.37, "range": "0.53 eV, 85% of their mean size (0.33 eV without RPBE)", "signs": "agree"}, "clean": {"rev-vdW-DF2": 0.01, "r²SCAN+rVV10": -0.06, "optB88-vdW": 0.01, "RPBE": 0.18}}, "top_above_the_products_eV": {"covered": {"rev-vdW-DF2": 0.27, "r²SCAN+rVV10": 0.24, "optB88-vdW": 0.29, "RPBE": 0.22, "range": "0.07 eV, 27% of their mean size (0.05 eV without RPBE)"}, "clean": {"rev-vdW-DF2": 1.01, "r²SCAN+rVV10": 1.19, "optB88-vdW": 0.95, "RPBE": 0.93}}, "reaction_energy_eV": {"covered": {"rev-vdW-DF2": -0.21, "r²SCAN+rVV10": -0.18, "optB88-vdW": -0.21, "RPBE": -0.13, "range": "0.08 eV, 44% of their mean size (0.03 eV without RPBE)", "signs": "agree"}, "clean": {"rev-vdW-DF2": -0.96, "r²SCAN+rVV10": -1.18, "optB88-vdW": -0.88, "RPBE": -0.77}}, "rise_of_the_top_from_the_clean_face_eV": {"rev-vdW-DF2": -0.67, "r²SCAN+rVV10": -0.84, "optB88-vdW": -0.58, "RPBE": -0.56, "range": "0.28 eV, 42% of their mean size (0.26 eV without RPBE)", "signs": "agree"}, "entrance": "PET-MAD pressed the molecule through the layer onto the slab and lifted it off in several ways, and DFT relaxed only the highest point of the lowest one or two, with the height of its centre held and springs that keep its bonds from stretching far, which can raise it. A point whose layer then moved by over 0.8 Å is passed over, so the easiest way in may be lower. It lay 3.5 Å from the slab, and at -0.09 eV against the free molecule in rev-vdW-DF2. So no clear barrier over the gas was seen, but the potential may hide one further in.", "rates": {"about": "By transition-state theory, at kT/h over the highest in free energy of the top and the two sides, with no tunnelling, diffusion or count of equivalent paths. Where two fragments meet, a constant is per site, and is to be multiplied by both coverages. The adsorbate's atoms vibrate harmonically on a rigid slab, with imaginary modes and those under 50 cm⁻¹ raised to that, which understates the entropy of what is loosely bound. They leave out the layer's own vibrations and the entropy of its arrangements.", "°C": [200, 300, 400], "forward": {"rev-vdW-DF2_zero_point_change_to_the_top_eV": -0.07, "rev-vdW-DF2_prefactor_over_the_top_at_300_°C_per_s": "1.2e+13", "log10_rate_constant_per_s": {"rev-vdW-DF2": [13.0, 13.1, 13.1], "r²SCAN+rVV10": [13.0, 13.1, 13.1], "optB88-vdW": [12.9, 13.0, 13.0], "RPBE": [12.8, 12.9, 13.0], "range": [0.2, 0.2, 0.1], "range_without_RPBE": [0.1, 0.1, 0.1]}}, "backward": {"rev-vdW-DF2_zero_point_change_to_the_top_eV": -0.06, "rev-vdW-DF2_prefactor_over_the_top_at_300_°C_per_s": "1.8e+13", "log10_rate_constant_per_s": {"rev-vdW-DF2": [10.8, 11.3, 11.7], "r²SCAN+rVV10": [11.1, 11.5, 11.9], "optB88-vdW": [10.7, 11.2, 11.5], "RPBE": [11.4, 11.8, 12.0], "range": [0.7, 0.6, 0.5], "range_without_RPBE": [0.4, 0.3, 0.4]}}, "from_the_gas": {"about": "Of an ideal gas that is trapped at every collision, and then either leaves or takes this step, on 15 sites a nm². It assumes a free way to where the path begins, which may be a ready hole in the layer, so the real chance may be orders of magnitude lower.", "collisions_per_site_and_s_at_10_Pa": [57000.0, 52000.0, 48000.0], "log10_chance_per_collision_if_the_way_in_is_free": {"rev-vdW-DF2": [0.0, 0.0, 0.0], "r²SCAN+rVV10": [0.0, 0.0, 0.0], "optB88-vdW": [0.0, 0.0, 0.0], "RPBE": [0.0, 0.0, 0.0], "range": [0.0, 0.0, 0.0], "range_without_RPBE": [0.0, 0.0, 0.0]}}}, "in_rev-vdW-DF2": {"apart": {"H2*": "H to 1 Ir (×2)", "H*": "H to 1 Ir"}, "along_the_path": {"before": {"eV_against_the_top_on_the_structures_mesh": 0.0, "parting_H1–H2_Å": 1.0, "bonded": "H to 1 Ir (×2)"}, "top": {"eV_against_the_top_on_the_structures_mesh": 0.0, "parting_H1–H2_Å": 1.13, "bonded": "H to 1 Ir (×2)"}, "after": {"eV_against_the_top_on_the_structures_mesh": -0.04, "parting_H1–H2_Å": 1.66, "bonded": "H to 1 Ir (×2)"}}, "at_the_top": {"bonds_to_the_slab_Å": {"H1–Ir(s)": [1.64], "H2–Ir(s)": [1.64]}, "bader_charge_e": 0.14, "bader_charges_e": {"H1": 0.07, "H2": 0.07}, "work_function_eV": {"the_layer_alone": 7.64, "with_it": 7.42}, "wavenumbers_cm-1": "368i 142 387 463 2064 2067", "to_the_nearest_spectators_Å": ["H1–F(l) 2.42", "H2–F(l) 2.47", "H1–F(l) 4.17"], "structure_Å": "H1 0.00 0.00 1.66; H2 -0.61 -0.94 1.66; Ir(s) -0.37 -0.43 0.12; F(l) 2.37 -0.41 1.91; F(l) 0.98 -2.81 1.91; F(l) 3.68 1.96 1.91"}}, "notes": ["H2* is bound differently on the clean face (no bond to the slab), so the two faces' values are of unlike states.", "On the clean face, the saddle's mode hardly changes the reacting H–H distance, so it's mainly another motion, such as a turn, a slide or an approach to the slab.", "The two faces' tops are bound in unlike ways, so their difference includes a change of path."], "doubts": ["Some of these results are doubtful; see the notes after them."], "notes_on_the_results": {"doubts": ["In rev-vdW-DF2 1 of 4 starts of H2* didn't stay as they were. The lowest of those became 2 H*, 0.07 eV above the given state, which may be short-lived.", "The clean face's top has a second imaginary mode, of 129i cm⁻¹, so a lower structure may lie near."]}, "run_times": ["a search for a fragment's layers with the learned potential PET-MAD (118 atoms): 2,085 s on 16 vCPUs (AMD EPYC).", "anneals by molecular dynamics, and relaxations with a learned potential, and not DFT (104 atoms): 139 s on one shared H100.", "relaxations with a learned potential, and not DFT (104 atoms): 1 s on one shared H100.", "rev-vdW-DF2 relaxation of a slab in our DFT code, 4 runs (104 atoms): 63 to 92 s each on 16 vCPUs (AMD EPYC).", "rev-vdW-DF2 single point on a slab in our DFT code, with a search for lower electronic states, 3 runs (104 to 106 atoms): 214 to 482 s each on 16 vCPUs (AMD EPYC, Intel Xeon).", "a search for a fragment's poses with the learned potential PET-MAD (98 atoms): 132 s on 16 vCPUs (AMD EPYC).", "a search for a step's saddles with the learned potential PET-MAD, 2 runs (98 to 106 atoms): 1,010 to 1,114 s each on 16 vCPUs (AMD EPYC).", "a search for a fragment's poses among spectators with the learned potential PET-MAD (106 atoms): 743 s on 16 vCPUs (Intel Xeon).", "rev-vdW-DF2 search for a saddle and its ends in our DFT code, with the learned potential PET-MAD choosing the steps (106 atoms): 835 s on 16 vCPUs (AMD EPYC).", "r²SCAN+rVV10 single point on a slab in our DFT code, with a search for lower electronic states, 2 runs (104 to 106 atoms): 203 to 385 s each on 16 vCPUs (AMD EPYC, Intel Xeon).", "optB88-vdW single point on a slab in our DFT code, with a search for lower electronic states, 2 runs (104 to 106 atoms): 80 to 107 s each on 16 vCPUs (AMD EPYC, Intel Xeon).", "RPBE single point on a slab in our DFT code, with a search for lower electronic states, 2 runs (104 to 106 atoms): 52 to 67 s each on 16 vCPUs (AMD EPYC).", "rev-vdW-DF2 force constants of an adsorbate by finite differences in our DFT code (106 atoms): 915 s on 16 vCPUs (Intel Xeon)."]}